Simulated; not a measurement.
{"material": "amorphous As₂Se₃", "nominal_atomic_percent": {"As": 40.0, "Se": 60.0}, "how_its_cells_were_made": "A learned potential (a NEP) cooled 6 melts of about 100 atoms (starting temperature 1200 K) at 0.7 K/ps, under 0.3 GPa, and another, PET-MAD, annealed them. VASP, in r²SCAN+rVV10 without spin, then relaxed each glass's atoms and volume at 0 K. The melts were cooled under a load, which was chosen to bring six trial glasses near their measured densities. So fast a quench leaves more disorder than a real glass has, and the composition may really crystallise or unmix.", "cell": "Number 3 of 6. One cell's values scatter about the glass's.", "atoms_in_the_cell": {"As": 40, "Se": 60}, "structure": {"method": "A learned potential's quench, last relaxed in r²SCAN+rVV10 by our DFT code.", "cubic_cell_side_angstrom": 14.391, "positions_angstrom": {"As": [[9.85, 1.36, 11.59], [5.43, 12.02, 0.71], [0.03, 14.08, 2.83], [8.92, 14.28, 8.26], [13.4, 6.36, 13.14], [12.21, 1.47, 8.79], [10.65, 7.95, 1.05], [8.81, 4.92, 1.1], [5.53, 4.51, 2.53], [5.7, 8.52, 1.5], [7.0, 2.98, 8.14], [14.33, 9.4, 5.78], [5.61, 8.37, 11.34], [10.02, 1.71, 0.78], [1.65, 6.89, 11.04], [4.79, 5.11, 11.32], [1.66, 12.87, 8.59], [13.36, 5.3, 5.04], [4.58, 12.27, 6.83], [11.08, 5.94, 4.24], [14.02, 9.83, 10.91], [2.92, 7.68, 7.06], [8.99, 10.88, 10.21], [7.77, 4.73, 5.14], [2.06, 4.64, 0.24], [5.23, 1.01, 14.37], [13.52, 13.21, 11.11], [3.4, 13.81, 13.76], [11.18, 11.3, 12.78], [13.11, 2.92, 5.69], [10.6, 7.87, 9.13], [9.08, 11.21, 6.72], [2.99, 10.2, 2.68], [1.93, 2.23, 0.96], [7.1, 12.13, 4.22], [11.21, 10.1, 3.94], [13.79, 11.31, 0.96], [5.58, 11.61, 11.76], [0.03, 4.2, 3.09], [10.22, 4.56, 9.12]], "Se": [[9.89, 3.83, 4.37], [1.08, 6.31, 7.85], [2.38, 11.92, 5.63], [6.41, 2.97, 4.19], [13.74, 6.19, 10.73], [1.82, 5.65, 2.44], [3.82, 13.97, 8.3], [6.85, 13.94, 1.03], [11.88, 2.56, 10.93], [6.67, 4.01, 0.44], [10.89, 9.68, 6.31], [2.31, 1.49, 13.08], [10.07, 3.65, 13.76], [8.36, 8.76, 9.25], [0.79, 0.21, 9.99], [3.7, 9.44, 0.47], [12.14, 2.21, 1.84], [11.7, 5.89, 1.9], [14.33, 13.6, 0.46], [13.42, 3.41, 8.03], [11.33, 11.35, 0.81], [5.08, 6.78, 9.6], [10.51, 6.19, 10.9], [2.41, 4.63, 11.19], [1.79, 8.16, 4.96], [3.9, 10.05, 11.0], [7.21, 10.13, 5.61], [13.09, 8.48, 3.88], [6.85, 11.89, 9.7], [13.92, 8.09, 7.83], [4.1, 12.35, 2.72], [0.93, 13.58, 6.4], [8.77, 6.99, 14.26], [6.02, 13.78, 5.7], [12.01, 9.13, 12.1], [4.33, 13.66, 11.53], [10.08, 6.31, 7.39], [10.24, 13.77, 10.24], [12.14, 0.35, 3.29], [7.93, 4.36, 9.87], [6.96, 0.85, 9.27], [4.69, 3.37, 8.87], [9.4, 12.7, 4.83], [10.71, 0.13, 13.46], [13.09, 11.53, 9.41], [4.72, 8.82, 3.71], [7.16, 6.24, 3.32], [0.98, 2.71, 4.78], [3.43, 3.88, 6.92], [4.08, 1.79, 2.0], [4.23, 5.88, 6.02], [0.49, 11.59, 12.34], [14.0, 11.76, 3.35], [7.17, 10.46, 1.29], [8.85, 10.69, 12.65], [10.13, 1.86, 7.49], [4.73, 6.89, 13.01], [14.19, 4.19, 13.94], [1.07, 7.57, 13.34], [9.47, 8.67, 3.04]]}}, "density": {"method": "The volume that VASP's r²SCAN+rVV10 gave after the learned potential's quench.", "known_error": "It was about 4% under the measured density in 32 chalcogenide glasses and films.", "g_per_cm3": 4.31}, "thermal_conductivity": {"method": "Calculated by the harmonic theory of Allen and Feldman, in r²SCAN+rVV10 without spin, by our plane-wave PAW DFT code. That relaxed the cell's atoms again at its volume, to 0.003 eV/Å, and found its force constants by perturbation theory, at 300 eV and Γ. They were interpolated to 4×4×4 wavevectors, with the long-ranged forces of the Born charges. A mode's diffusivity sums its couplings to the others by the heat flux, and we gave that sum's delta function a Gaussian's standard deviation of 0.38 meV, which is four spacings of the lower half of the modes. The modes have Bose–Einstein statistics, and the structure is frozen at every temperature. Anharmonicity, the long free paths of sound waves, any electrons' heat and a film's interfaces are left out.", "known_error": "It usually reads low, and it failed its check on changes. For about 35 chalcogenide glasses and films at room temperature, it gave a median of about 0.75 of the measured value, and 0.6 to 1.15 for eight in ten. Most bulk selenides read about 0.7, as did Ge₂Sb₂Te₅, the best-measured film, while one laboratory's films and two Te-rich glasses mostly read high. It followed the changes among bulk Ge–Ga–Se glasses, but among like tellurides it did worse than assuming none. Other temperatures are unchecked, and many such glasses soften or crystallise below 600 K.", "at_300_k_w_per_m_k": 0.139, "along_x_y_and_z_at_300_k_w_per_m_k": [0.141, 0.144, 0.132], "by_temperature_w_per_m_k": {"100 K": 0.122, "150 K": 0.131, "200 K": 0.136, "250 K": 0.138, "300 K": 0.139, "400 K": 0.14, "500 K": 0.141, "600 K": 0.141}}, "dielectric_response": {"method": "Perturbation theory in r²SCAN+rVV10 by our DFT code, on one shifted k-point, with the ions' part from the harmonic modes at Γ. One soft mode can dominate that part in a cell.", "known_error": "These weren't checked against measurements, and defect levels in a quenched cell's gap can inflate them. In 99 chalcogenide cells the electronic constant was a median 6% above that of a method in VASP, and the static one 9%.", "electronic_dielectric_constant": 7.9, "static_dielectric_constant": 10.6, "mean_born_charges_e": {"As": 1.68, "Se": -1.12}}, "run_times": ["r²SCAN+rVV10 relaxation, perturbation theory with a field and Allen–Feldman sums in our DFT code (100 atoms): 1,102 s on 16 vCPUs (AMD EPYC)."]}